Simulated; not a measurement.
{"formula": "Ti6NbMn2", "space_group": "C2/m", "property": "relaxed structure and formation energy", "method": {"name": "r²SCAN", "program": "dft", "known_error": "On alloys and other crystals with few anions or none in our tests, it missed measured formation enthalpies by 0.05 eV per atom and volumes by 1.5% on average. Its competing phases and elements may have used any of our builds. Put on one zero, their energies agreed within 0.13 meV per atom in nine of ten, but about one magnetic run in fifty ended in another state."}, "notes": ["A learned potential took the relaxation's first steps, and DFT finished it. No distortion of lower symmetry was looked for, except any that an order of spins or orbitals brings, so the crystal may be unstable against one.", "The hull is built from a list of measured and predicted phases of these elements, in the same method. Most of those were relaxed by a learned potential and then loosely by DFT, which in a few left the potential's cell as it was.", "In our tests the cohesive energies of 22 transition metals missed by 0.4 eV per atom on average, and a compound carries its elements' errors in proportion.", "The states at the Fermi level are averaged over about 0.1 eV.", "A label such as Ti1 counts that element's sites, in the structure's order.", "The formation energy is relative to ω-Ti (lower in r²SCAN than its usual form), bcc Nb and antiferromagnetic δ-Mn (lower in r²SCAN than its usual form).", "Our list of phases has no other structure of this formula, so none was compared."], "structure": {"cell": {"a": 10.107, "b": 3.042, "c": 9.53, "beta": 108}, "sites": [["Ti", "4i", 0.0182, 0, 0.3291], ["Ti", "4i", 0.3148, 0, 0.1236], ["Ti", "4i", 0.3152, 0, 0.4188], ["Nb", "2a", 0, 0, 0], ["Mn", "4i", 0.3408, 0, 0.7839]], "relaxed_in": "r²SCAN", "before_relaxation": {"source": "a calculated one from the Alexandria database", "space_group": "C2/m", "cell": {"a": 10.094, "b": 3.051, "c": 9.545, "beta": 107.63}, "sites": [["Ti", "4i", 0.0185, 0, 0.3297], ["Ti", "4i", 0.3162, 0, 0.1233], ["Ti", "4i", 0.3172, 0, 0.4204], ["Nb", "2a", 0, 0, 0], ["Mn", "4i", 0.3394, 0, 0.783]]}}, "values": {"formation_energy_eV_per_atom": -0.027, "energy_above_hull_meV_per_atom": 28, "cohesive_energy_eV_per_atom": 4.58, "band_gap_eV": 0.0, "states_at_fermi_level_per_eV_per_atom": 1.05, "unenhanced_sommerfeld_coefficient_mJ_per_K2_per_mol_of_atoms": 2.47, "density_g_per_cm3": 5.84, "volume_Å3_per_atom": 15.48, "magnetic_order": "none", "dimensions_of_bonding": 3, "is_polar": false, "nearest_neighbours_Å": {"Ti–Mn": 2.53, "Nb–Mn": 2.66}, "neighbours": {"Ti1": "2 Mn at 2.54 Å (74° apart), 10 Ti at 2.81 to 3.39 Å and 1 Nb at 3.08 Å", "Ti2": "2 Mn at 2.53 Å, 7 Ti (2 at 2.77, 3 at 2.81 and 2 at 3.04 Å) and 3 Nb (2 at 2.93 and 1 at 3.03 Å)", "Ti3": "2 Mn at 2.58 Å and 10 Ti at 2.78 to 3.04 Å", "Nb": "4 Mn at 2.66 Å, 8 Ti (4 at 2.93, 2 at 3.03 and 2 at 3.08 Å) and 2 Nb at 3.04 Å", "Mn": "6 Ti (2 at 2.53, 2 at 2.54 and 2 at 2.58 Å), 2 Nb at 2.66 Å and 2 Mn at 3.04 Å"}, "lowest_mixture_of_other_formulas": [{"formula": "TiMn", "space_group": "Pm-3m", "share_of_atoms": 0.444, "formation_energy_eV_per_atom": -0.124, "structure_is_by_analogy": true}, {"formula": "Ti", "share_of_atoms": 0.444}, {"formula": "Nb", "share_of_atoms": 0.111}], "energy_above_that_mixture_meV_per_atom": 28}, "notes_on_the_results": {"notes": ["No lower state came from starting with parallel or opposed spins."]}, "run_times": {"relaxation_and_ground_state": ["The learned potential PET-OMat, first guess at the structure, which DFT may not use (9 atoms): 11 s on 4 vCPUs (AMD EPYC).", "r²SCAN single point, 3 runs (9 atoms): from 17 s (320 k-points, light settings) to 21 s (80 k-points, spin-polarised) on 4 vCPUs (AMD EPYC), summing to 56 s.", "r²SCAN single point, 14 runs: from 13 s (9 atoms, 756 k-points) to 47 s (18 atoms, 144 k-points, spin-polarised, light settings) on 16 vCPUs (AMD EPYC), summing to 6.3 min.", "r²SCAN relaxation, 3 runs: from 15 s (9 atoms, 288 k-points, 6 steps) to 1.9 min (18 atoms, 144 k-points, spin-polarised, 9 steps) on 16 vCPUs (AMD EPYC), summing to 3.3 min.", "r²SCAN single point, 4 runs (spin-polarised, light settings): from 69 s to 4.6 min (both of those: 18 atoms, 144 k-points) on 16 vCPUs (AMD EPYC), summing to 11 min.", "r²SCAN single point with band energies (9 atoms, 320 k-points, bands at 482 k-points): 20 s on 16 vCPUs (AMD EPYC).", "Together these used 5.6 vCPU-hours."]}}